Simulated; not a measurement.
{"compound": "Mg(tmeda)(hfac)2", "formula": "C16H18F12MgN2O4", "g_per_mol": 554.6, "ligands_with_charges_guessed_from_their_bond_lengths": {"tmeda": "CN(C)CCN(C)C, bound by 2 N", "hfac": "FC(F)(F)C(=O)C=C([O-])C(F)(F)F, bound by 2 O"}, "crystal": "The start is a measured structure (at 153 K, 2005, doi:10.1021/cm0512528; COD 4000640). As it's used here, it's in C2/c and is made of molecules, with 2 C16H18F12MgN2O4 in a primitive cell.", "method": "Plane-wave PAW DFT in VASP 6.6.1, at 520 eV, without spin–orbit coupling. rev-vdW-DF2 relaxed the crystal, with its cell and in its starting symmetry unless a mode at Γ proved clearly unstable, and the free molecule. r²SCAN-D4, r²SCAN+rVV10 and, in all but the dearest crystals, PBE0-D4 are single points on those structures. The compound is taken to stay this crystal and to evaporate whole: melting, other crystal forms, the loss of a ligand and decomposition weren't calculated, so a value doesn't show that it can be sublimed. Each molecule is in a cube that keeps it over 9 Å from its images, with a dipole correction. The crystal's k-mesh is 2×2×1 for its energies, in a primitive cell of 8.6×8.6×17.6 Å, and repeats over at least 10.5 Å for its relaxation. PBE0's exact exchange is cut off at 7 Å in both phases. No larger or smaller molecule was tried in the vapour. Every method shares rev-vdW-DF2's harmonic vibrations. The crystal has no thermal expansion or disorder, which overstates the entropy of sublimation and the pressure. The gas is ideal, with one conformer and any mirror image. Above its melting point the real pressure is the liquid's, which is lower. The vibrations come from finite differences, of 0.007 Å in the gas and 0.007 Å in the crystal, in a cell of 318 atoms at one k-point, with Phonopy and no dipole–dipole correction. Imaginary modes count as real, and none as under 8 cm⁻¹. By our own approximation, each group that can turn has a weak further spring, so that its entropy tends to a free rotor's and doesn't grow without limit.", "known_errors": ["In a check against measurements, rev-vdW-DF2 met our marks for enthalpies and temperatures, but missed our mark for changes between like compounds. They're mostly halides, carbonyls, cyclopentadienyls and β-diketonates, with no amide or alkoxide. Some vibrations, single points and gases' shapes were redone after its first scores.", "On 69 measured crystals the enthalpy's mean error was 13% in rev-vdW-DF2, 13% in r²SCAN-D4, 19% in r²SCAN+rVV10 and 11% in PBE0-D4, with biases of +8%, +3%, +17% and +3%. Part of that is the measurements', as two of one compound differ by 13% on average, in the 39 that have several. In rev-vdW-DF2 the change between 92 like pairs was off by 14 kJ/mol (81% of its mean size), with the right sign in 40 of the 53 changes of 10 kJ/mol or more.", "On 29, the kelvins at which a measured pressure is reached were off by 8%, 12%, 8% and 12%, in that order of methods, and the pressures by a mean 1.0, 1.6, 1.0 and 1.7 powers of ten. For the 16 metal-organics, hypothetical packings included, log10 of the calculated pressure over the measured one averaged +1.2, +1.9, +0.1 and +2.4, and 9 M(acac)3's entropies of sublimation were 12 to 20% too high, which r²SCAN+rVV10's high enthalpies offset.", "Hypothetical packings were off by 24% in 25 enthalpies and 15% in 6 temperatures, in rev-vdW-DF2. The worst temperature, ZrBr4's, was off by -44%.", "A second DFT program, our DFT code, repeated 44 early crystals' static energies on the same structures. It differed by a mean 1.5% in r²SCAN+rVV10, but was always lower in rev-vdW-DF2: by 4 to 7% for compounds with carbon, and by up to 18% for halides.", "In small crystals, 680 eV (six tested) or finer grids (five) moved the static energies by 0.6% at most. Another 3 Å on the least vacuum and the mesh's least repeat (eleven) moved them by up to 0.3%, or 2% in SbI3. A larger cell for the vibrations moved six crystals' entropies by up to 1.6%, and their lowest optical modes by up to 7%, but in 39 whose first cell had forces of over 0.04 eV/Å it moved the entropy by up to 6%, and in 17 of those a low mode by 10 to 58%. ", "For a random 30 early molecules of over 35 atoms, a longer search of the gas's shapes, from another seed, gained at most 0.6 kJ/mol (0.3% of the static energy). "], "spin": {"net_unpaired_electrons": "0", "about": "No other spin of the crystal's own molecule was calculated."}, "sublimation": [{"change": "Mg(tmeda)(hfac)2, crystal → Mg(tmeda)(hfac)2, gas", "static_energy_kJ_per_mol": {"rev-vdW-DF2": 121.9, "r²SCAN-D4": 115.0, "r²SCAN+rVV10": 140.6, "PBE0-D4": 100.4, "range": "40.2 kJ/mol, 34% of their mean size"}, "enthalpy_at_298_K_kJ_per_mol": {"rev-vdW-DF2": 116.4, "r²SCAN-D4": 109.5, "r²SCAN+rVV10": 135.0, "PBE0-D4": 94.8, "range": "40.2 kJ/mol, 35% of their mean size"}, "entropy_at_298_K_and_1_bar_J_per_mol_K": 263, "zero_point_change_kJ_per_mol": -3.1}], "vapour_pressure_over_the_crystal": {"°C": [25, 50, 100, 150], "log10_Pa": {"r²SCAN-D4": [-0.5, 1.0, 3.4, 5.2], "r²SCAN+rVV10": [-4.9, -3.1, -0.2, 2.0], "PBE0-D4": [2.1, 3.4, 5.4, 7.0]}, "K_at_which_it_is_133_Pa_(1_Torr)": {"rev-vdW-DF2": 367, "r²SCAN-D4": 345, "r²SCAN+rVV10": 426, "PBE0-D4": 298, "range": "128 K, 36% of their mean size"}}, "parts_of_the_first_static_energy_kJ_per_mol": {"parting_the_rigid_molecules_in_rev-vdW-DF2": 126.2, "their_relaxing_in_the_gas_in_rev-vdW-DF2": -4.2, "the_D4_term_of_r²SCAN-D4": 69.6, "the_D4_term_of_PBE0-D4": 106.9}, "in_rev-vdW-DF2": {"mean_bonds_Å": {"measured": {"Mg–O": 2.052, "Mg–N": 2.227}, "relaxed_crystal": {"Mg–O": 2.064, "Mg–N": 2.235}, "gas": {"Mg–O": 2.049, "Mg–N": 2.256}}, "crystal": {"density_g_per_cm3": 1.626, "short_contacts_between_molecules_Å": {"F···H": 2.47, "F···F": 2.76, "F···C": 3.18}, "lowest_optical_modes_at_Γ_cm-1": "15 16 20 23 27 28 31 33 33 36 36 46", "space_group": "C2/c", "hall_symbol": "-C 2yc", "cell_Å_and_degrees": [9.061, 14.535, 17.613, 90.0, 102.437, 90.0], "fractional_sites": "Mg 0.5000 0.6242 0.7500; F 0.8030 0.8195 0.9400; F 0.6653 0.9166 0.8585; F 0.6117 0.8905 0.9724; F 0.6297 0.2569 0.9275; F 0.5471 0.1636 0.8299; F 0.6756 0.1084 0.9407; O 0.6092 0.7237 0.8259; O 0.8306 0.1317 0.8111; N 0.8808 0.0086 0.6783; C 0.4147 0.7604 0.8941; C 0.5554 0.7706 0.8739; C 0.3139 0.6907 0.8611; C 0.6589 0.8495 0.9123; C 0.6652 0.1806 0.8898; C 0.7155 0.0233 0.6580; C 0.9355 0.9978 0.6055; C 0.9175 0.9260 0.7285; H 0.3850 0.8058 0.9374; H 0.6578 0.9659 0.6222; H 0.6912 0.0875 0.6247; H 0.6717 0.0295 0.7113; H 0.8773 0.9400 0.5705; H 0.9122 0.0614 0.5710; H 0.0578 0.9854 0.6181; H 0.8428 0.9263 0.7702; H 0.3930 0.3622 0.6937"}, "gas": {"Mg(tmeda)(hfac)2": {"search": "The learned potential OrbMol-v2 relaxed 16 shaken starts, with any groups turned, and no other isomer tried. DFT relaxed the shape that it has in the crystal's start, and the potential's lowest. They ended within 0.3 kJ/mol.", "ligand_atoms_at_bonding_distance": "Mg has 2 N and 4 O", "dipole_D": 7.14, "symmetry_within_0.3_Å": {"symmetry_number": 2, "is_chiral": true}, "lowest_modes_cm-1": "13 15 17 19 19 22 25 29 40 52 75 82", "structure_Å": "Mg 0.064 0.540 -0.756; F -3.860 -1.476 2.389; F -3.827 -2.100 0.282; F -2.232 -2.750 1.649; F -2.962 3.085 2.949; F -0.983 3.846 2.378; F -2.685 4.079 1.007; F 3.593 0.119 2.493; F 1.810 -0.829 3.362; F 3.441 -2.072 2.580; F 2.852 -4.022 -1.637; F 1.015 -3.577 -2.754; F 2.872 -2.498 -3.221; O -1.403 -0.695 -0.034; O -0.868 2.026 0.304; O 1.339 0.148 0.800; O 0.987 -1.019 -1.715; N 1.452 2.088 -1.631; N -1.092 0.967 -2.646; C -2.419 0.737 1.594; C 2.277 -1.934 0.083; C -2.203 -0.476 0.919; C -1.742 1.903 1.211; C 2.042 -0.884 0.986; C 1.742 -1.902 -1.212; C -3.041 -1.707 1.326; C -2.100 3.231 1.907; C 2.729 -0.931 2.367; C 2.125 -3.021 -2.201; C 1.860 3.091 -0.625; C 2.668 1.457 -2.185; C -1.528 -0.277 -3.315; C -2.284 1.791 -2.364; C 0.659 2.731 -2.704; C -0.135 1.704 -3.505; H -3.144 0.780 2.402; H 2.909 -2.766 0.380; H 2.513 3.863 -1.077; H 2.409 2.586 0.183; H 0.970 3.565 -0.194; H 3.329 2.218 -2.644; H 3.216 0.956 -1.374; H 2.409 0.701 -2.936; H -2.063 -0.052 -4.259; H -2.201 -0.828 -2.645; H -0.656 -0.908 -3.526; H -2.005 2.726 -1.862; H -2.827 2.027 -3.300; H -2.957 1.236 -1.695; H -0.025 3.448 -2.225; H 1.314 3.311 -3.386; H 0.546 0.963 -3.952; H -0.663 2.207 -4.341"}}}, "doubts": ["Some of these results are doubtful; see the notes after them."], "notes_on_the_results": {"doubts": ["Free Mg(tmeda)(hfac)2 has 1 mode under 15 cm⁻¹ in size. Unless it's only a group's turning, such a mode swings too far in the harmonic model, and each may overstate the pressure two to four times."]}, "run_times": ["r²SCAN single point on a molecule, to choose its spin, in VASP (53 atoms): 106 s on 16 vCPUs (AMD EPYC).", "rev-vdW-DF2 relaxation of a crystal and its cell in VASP (106 atoms): 1,124 s on 16 vCPUs (AMD EPYC).", "rev-vdW-DF2 force constants of a crystal by finite differences in VASP, 20 runs (318 atoms): 2,035 to 4,289 s each on 32 vCPUs (AMD EPYC, Intel Xeon).", "phonons and free energies from the force constants, in Phonopy (106 atoms): 4 s on 4 vCPUs (AMD EPYC).", "single points on a crystal, up to r²SCAN+rVV10, in VASP (106 atoms): 493 s on 16 vCPUs (AMD EPYC).", "single points on a crystal, up to PBE0, in VASP (106 atoms): 3,648 s on 16 vCPUs (AMD EPYC).", "rev-vdW-DF2 single point on a molecule in its crystal's shape, in VASP (53 atoms): 166 s on 16 vCPUs (AMD EPYC).", "a search of a molecule's shapes, with the learned potential OrbMol-v2 (53 atoms): 63 s on 8 vCPUs (Intel Xeon).", "rev-vdW-DF2 relaxation of a molecule in VASP, 2 runs (53 atoms): 1,513 to 2,517 s each on 16 vCPUs (AMD EPYC).", "rev-vdW-DF2 force constants of a molecule by finite differences in VASP, 5 runs (53 atoms): 2,114 to 5,520 s each on 16 vCPUs (AMD EPYC).", "single points on a molecule, up to r²SCAN+rVV10, in VASP (53 atoms): 671 s on 16 vCPUs (AMD EPYC).", "single points on a molecule, up to PBE0, in VASP (53 atoms): 1,151 s on 16 vCPUs (AMD EPYC)."]}